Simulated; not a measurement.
{"formula": "Hf4Cu2O", "space_group": "Fd-3m", "property": "relaxed structure and formation energy", "method": {"name": "r²SCAN", "program": "dft", "known_error": "On alloys and other crystals with few anions or none in our tests, it missed measured formation enthalpies by 0.05 eV per atom and volumes by 1.5% on average. Its competing phases and elements may have used any of our builds. Put on one zero, their energies agreed within 0.13 meV per atom in nine of ten, but about one magnetic run in fifty ended in another state."}, "notes": ["A learned potential took the relaxation's first steps, and DFT finished it. No distortion of lower symmetry was looked for, except any that an order of spins or orbitals brings, so the crystal may be unstable against one.", "The values with spin–orbit coupling rest on a further run, with no atom moved and the spins started along c. All the others leave it out.", "The hull is built from a list of measured and predicted phases of these elements, in the same method. Most of those were relaxed by a learned potential and then loosely by DFT, which in a few left the potential's cell as it was.", "In our tests the cohesive energies of 22 transition metals missed by 0.4 eV per atom on average, and a compound carries its elements' errors in proportion.", "The states at the Fermi level are averaged over about 0.1 eV.", "A label such as Hf1 counts that element's sites, in the structure's order.", "The formation energy is relative to hcp Hf, fcc Cu and O₂ molecules.", "Our list of phases has no other structure of this formula, so none was compared."], "caution": "Some of these results are doubtful; see the notes after them.", "structure": {"origin_choice": 2, "cell": {"a": 12.12}, "sites": [["Hf", "16c", 0, 0, 0], ["Hf", "48f", 0.4412, 0.125, 0.125], ["Cu", "32e", 0.211, 0.211, 0.211], ["O", "16d", 0.5, 0.5, 0.5]], "relaxed_in": "r²SCAN", "before_relaxation": {"source": "a guess, made by putting other elements into another crystal's structure, and relaxing or resizing it with learned potentials", "space_group": "Fd-3m", "origin_choice": 2, "cell": {"a": 12.141}, "sites": [["Hf", "16c", 0, 0, 0], ["Hf", "48f", 0.4412, 0.125, 0.125], ["Cu", "32e", 0.2124, 0.2124, 0.2124], ["O", "16d", 0.5, 0.5, 0.5]]}}, "values": {"formation_energy_eV_per_atom": -0.927, "energy_above_hull_meV_per_atom": 12, "cohesive_energy_eV_per_atom": 6.08, "band_gap_eV": 0.0, "states_at_fermi_level_per_eV_per_atom": 0.59, "unenhanced_sommerfeld_coefficient_mJ_per_K2_per_mol_of_atoms": 1.38, "density_g_per_cm3": 12.79, "volume_Å3_per_atom": 15.9, "magnetic_order": "ferromagnetic", "kind_of_order_is_decided_in_this_method": false, "net_moment_μB_per_formula_unit": 1.18, "formation_energy_with_spin_orbit_eV_per_atom": -0.926, "band_gap_with_spin_orbit_eV": 0.0, "states_at_fermi_level_with_spin_orbit_per_eV_per_atom": 0.61, "dimensions_of_bonding": 3, "is_polar": false, "nearest_neighbours_Å": {"Hf–O": 2.26, "Hf–Cu": 2.64}, "neighbours": {"Hf1": "6 Cu at 2.64 Å and 6 Hf at 3.16 Å [icosahedron]", "Hf2": "2 O at 2.26 Å (143° apart), 4 Cu (2 at 2.82 and 2 at 3.16 Å) and 10 Hf (4 at 3.15, 2 at 3.16 and 4 at 3.24 Å)", "Cu": "9 Hf (3 at 2.64, 3 at 2.82 and 3 at 3.16 Å) and 3 Cu at 2.95 Å", "O": "6 Hf at 2.26 Å [OHf₆ octahedron]"}, "lowest_mixture_of_other_formulas": [{"formula": "Hf2Cu", "space_group": "I4/mmm", "share_of_atoms": 0.692, "formation_energy_eV_per_atom": -0.153, "structure_is_from": "the Materials Project"}, {"formula": "HfO2", "space_group": "P2_1/c", "share_of_atoms": 0.214, "formation_energy_eV_per_atom": -3.802, "structure_is_from": "the Materials Project"}, {"formula": "Hf7Cu10", "space_group": "Cmce", "share_of_atoms": 0.093, "formation_energy_eV_per_atom": -0.19, "structure_is_from": "the Materials Project"}], "energy_above_that_mixture_meV_per_atom": 12}, "notes_on_the_results": {"notes": ["The relaxed crystal is itself among the listed phases, one built by analogy with a form of Ti₄Cu₂O.", "The magnetic order is undecided, since a rougher run with opposed spins, which are slight within the atomic spheres, ended near or below parallel spins and wasn't followed up. DFT often gives a metal weak moments that the real one lacks, so this one's may not be real."]}, "run_times": {"relaxation_and_ground_state": ["The learned potential PET-MAD, first guess at the structure, which DFT may not use (28 atoms): 8 s on 4 vCPUs (AMD EPYC).", "r²SCAN single point, 5 runs (28 atoms): from 36 s (4×4×4 k-mesh, light settings) to 85 s (4×4×4 k-mesh, spin-polarised, light settings) on 4 vCPUs (Intel Xeon), summing to 5.4 min.", "r²SCAN single point, 8 runs: from 21 s (28 atoms, 4×4×4 k-mesh, spin-polarised, light settings) to 6.2 min (56 atoms, 32 k-points, spin-polarised, light settings) on 16 vCPUs, summing to 12 min.", "r²SCAN relaxation, 2 runs (28 atoms, 5×5×5 k-mesh, 4 steps): 28 s and 59 s (spin-polarised) on 16 vCPUs (Intel Xeon).", "r²SCAN single point with band energies (28 atoms, 6×6×6 k-mesh, bands at 29 k-points, spin-polarised): 68 s on 16 vCPUs (Intel Xeon).", "r²SCAN single point with density of states (28 atoms, 4×4×4 k-mesh, 8×8×8 k-mesh for the density of states, spin-polarised): 59 s on 16 vCPUs (Intel Xeon).", "r²SCAN+SOC single point with density of states (28 atoms, 4×4×4 k-mesh, 8×8×8 k-mesh for the density of states): 5.5 min on 16 vCPUs (Intel Xeon).", "Together these used 6.1 vCPU-hours."]}}